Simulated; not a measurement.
{"formula": "RbSeS4", "space_group": "P-1", "property": "electric field gradients and quadrupole couplings", "method": {"name": "r²SCAN+rVV10", "program": "dft", "known_error": "In our tests on 74 crystals, 83 quadrupole couplings of various elements lay typically 10% from the measured ones, and within 25% four times in five, though small ones can be far off."}, "notes": ["The gradients are for atoms at rest. Vzz is the tensor's principal value of largest size. A coupling is the size of eQVzz/h, for the isotope's tabulated quadrupole moment Q (Stone, IAEA, INDC(NDS)-0833, 2021). A site's number counts its element's sites in the structure's order.", "The remaining notes are on the crystal's structure and ground state.", "The gap in r²SCAN+rVV10 is typically 20 to 30% too narrow, by our tests."], "values": {"sites": {"Rb": {"Vzz_1e21_V_per_m2": -1.93, "asymmetry": 0.48, "Vzz_axis": "at 54° to its shortest bond (to S)", "isotope": "87Rb", "quadrupole_coupling_size_MHz": 6.25, "highest_NQR_line_MHz": 3.24}, "Se": {"Vzz_1e21_V_per_m2": -60.2, "asymmetry": 0.46}, "S1": {"Vzz_1e21_V_per_m2": -24.1, "asymmetry": 0.59, "isotope": "33S", "quadrupole_coupling_size_MHz": 40.5, "highest_NQR_line_MHz": 21.4}, "S2": {"Vzz_1e21_V_per_m2": -26.6, "asymmetry": 0.52, "isotope": "33S", "quadrupole_coupling_size_MHz": 44.7, "highest_NQR_line_MHz": 23.3}, "S3": {"Vzz_1e21_V_per_m2": -24.3, "asymmetry": 0.72, "isotope": "33S", "quadrupole_coupling_size_MHz": 40.7, "highest_NQR_line_MHz": 22.0}, "S4": {"Vzz_1e21_V_per_m2": 27.8, "asymmetry": 0.16, "isotope": "33S", "quadrupole_coupling_size_MHz": 46.7, "highest_NQR_line_MHz": 23.4}}}, "structure": {"cell": {"a": 4.987, "b": 7.582, "c": 9.745, "alpha": 113.2, "beta": 97.55, "gamma": 92.1}, "sites": [["Rb", "2i", 0.0657, 0.2514, 0.1585], ["Se", "2i", 0.294, 0.8242, 0.5261], ["S", "2i", 0.0822, 0.7431, 0.2855], ["S", "2i", 0.3129, 0.5431, 0.54], ["S", "2i", 0.3619, 0.6698, 0.1414], ["S", "2i", 0.4953, 0.9024, 0.1004]], "relaxed_in": "r²SCAN+rVV10", "starting_structure": "a calculated one from the Alexandria database"}, "ground_state": {"method": "r²SCAN+rVV10", "program": "dft", "energy_above_hull_meV_per_atom": 53, "magnetic_order": "none"}, "run_times": {"this_property": ["r²SCAN+rVV10 single point with electric field gradients (12 atoms, 140 k-points): 14 s on 16 vCPUs (Intel Xeon)."]}}